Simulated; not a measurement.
{"title": "Cl₂ breaking the last Si–Si back bond of (*Si)SiF₃, on Si(100)-(2×1), with one F on each dimer atom (after 2 F₂)", "sort": "cleavage of the last back bond", "process": "chemical etching, by neutral molecules or atoms in a vacuum, with no ions, light or solvent", "equation": "(*Si)SiF₃ + Cl₂(g) → *SiCl + SiClF₃(g)", "notation": "A star marks an atom that is bound to the rest of the solid, a dot a dangling bond, and (g) one molecule or atom in the gas.", "surface": "Si(100)-(2×1), with one F on each dimer atom. The surface had already been through (*Si)₂(*SiF)SiF + F₂(g) → (*Si)₂SiF₂ + *SiF₂. Then came (*Si)₂SiF₂ + F₂(g) → (*Si)SiF₃ + *SiF. Each earlier step gave the lowest such product that a search found, whatever its barrier.", "molecules": ["Cl₂, chlorine"], "series": [{"series": "A molecule breaks one of a surface atom's bonds (the proton's relay: none; the surface: Si(100)-(2×1), with one F on each dimer atom; the site: 1; the bond: to *Si (a back bond); the atom's end groups: F₃; the atom's bonds to the solid: 1; the earlier steps: 2 × F₂)", "what_changes": "the etchant", "here": "Cl₂"}, {"series": "A molecule breaks one of a surface atom's bonds (the etchant: Cl₂; the proton's relay: none; the atom's end groups: F₃; the atom's bonds to the solid: 1; the earlier steps: 2 × F₂; the kind of bond: one to the solid)", "what_changes": "the surface and its site", "here": "Si(100)-(2×1), with one F on each dimer atom; site 1; (*Si)SiF₃; bond to *Si (a back bond)"}, {"series": "A molecule breaks one of a surface atom's bonds (the etchant: Cl₂; the proton's relay: none; the surface: Si(100)-(2×1), with one F on each dimer atom; the site: 1; the atom's end groups at first: F; the kind of bond: one to the solid; the earlier steps' gas: F₂)", "what_changes": "the number of earlier steps on that atom", "here": "2, (*Si)SiF₃, bond to *Si (a back bond)"}], "method": {"slab": "The slab was cut from the bulk crystal, with 7 atomic layers and an H-capped back. The lowest 2 layers and their H are held. For this record DFT relaxed all but the 32 held atoms of the slab's 84 (Si₅₆H₁₆F₁₂), in a periodic cell of 10.87 by 10.87 Å at 90° (1.18 nm²) that is 22.5 Å high. The cell's sides and the held atoms' places were set beforehand, with our DFT code, another plane-wave PAW code.", "dft": "Plane-wave PAW DFT in VASP 6.6.1, with a cutoff of 500 eV, a 2×2 mesh of k-points shifted from Γ by 0.5 and 0.5 of a step, Gaussian smearing of 0.01 eV and a dipole correction. Each gas is one molecule in a box, at the same cutoff. The PAW datasets are VASP's Cl_h, F_GW_new, H_GW and Si, whose projectors are applied in real space on slabs. Structures were converged on r²SCAN+rVV10's own forces, to 0.03 eV/Å unless a doubt says otherwise, by our optimiser, in which a learned potential only chooses the next point. Each energy is then a single point from a fresh start, with its total moment held at a whole number. Where a closed shell on a slab had orbitals that polarise easily, or a narrow gap, a start with opposed moments was tried too, and a triplet if that won, if the gap was narrow or, in r²SCAN+rVV10, if one atom had filled and empty levels close together. A molecule with a small gap was tried at other total moments. Other methods began from r²SCAN+rVV10's moments, and on a slab kept an open shell's total. The lowest state is given, and that search can miss a lower one. The values in HSE06-D3(BJ), rev-vdW-DF2 and RPBE are such single points on r²SCAN+rVV10's structures, and not those methods' own minima or saddles. RPBE has no dispersion term, so can put a state that dispersion binds, as it does a large adsorbed molecule, far too high. Short launches in RPBE start each run, seed its spins, and print the charges of r²SCAN+rVV10's orbitals, which they then hold still. Their energies and forces, of which VASP can warn, aren't used. HSE06's exact exchange is on VASP's coarser grid (PRECFOCK = Fast), which by an estimate puts about 1% of such cases off by 0.02 to 0.05 eV, or over 10% of a small value.", "search": "Paths were searched with the potential PET-MAD (PET-MAD-S 1.6, learned from r²SCAN without spin), with D3(BJ) added. From 1 choice of reacting atoms it relaxed 80 poses with the bonds half made, tried to climb from 16 of them to saddles, and drove the bonds from 26 other starts, and found 0 paths. A path, or another reaction altogether, may exist. Beside those counts, a second search from 40 new starts, with another learned potential, offered DFT no further path. Paths that begin after some other reaction were refused. That was so for 14 of the first search's tries, so another reaction may come first. The lowest product was also sought by a second search, from new starts. In a further try DFT led the etchant to the bond along 1 open line, which PET-MAD had helped to choose. On a line, one of the etchant's atoms was held near points 0.2 Å apart while the rest relaxed roughly, and was then let go. Saddles were sought freely from the humps of any line that ended as asked. Of 1 start, none gave the step's new bonds with no other change, and none took the etchant to another atom or bond.", "zero_point_terms": "They are harmonic, from the vibrations of 10 atoms at and around the reacting bonds, with all the others held. DFT's are from central differences of 0.03 Å, which soften the turning of an X–H, so that a free H₂'s or HF's reads up to about 200i cm⁻¹. "}, "known_errors": ["Where 17 saddles from the same search were set against experiments, mostly for small molecules on silicon and metals, r²SCAN+rVV10's energy from the gas was off by 0.38 eV on average (70% of their mean size), and too low in 16. Against seven measured activation energies of eliminations from silanes, halodisilanes and germanes in the gas, r²SCAN+rVV10 with zero-point terms was off by 0.18 eV on average (8%), and missed our mark on the changes between like reactions (0.28 eV off, or about 100% of their mean size). On those molecules ωB97M-V (7%) and CCSD(T) (5%) met our marks. The highest step of one atom's removal didn't predict the measured activation energies of eight whole etches of Si and SiO₂, and missed our mark. Three of those, all by halogens or their atoms, had a stage for which no path to a stable product was found, and the other five were off by 0.8 eV on average (about 80%). These checks, and any counts of repeated searches, are from calculations in our DFT code, another code. The quickest 26 of 28 steps that were searched afresh in both codes had the same sort of outcome, though in one a search found only a part of the path. Their r²SCAN+rVV10 barriers and other energies differed by a mean 0.018 eV (under 2%), and by at most 0.05 eV but for two reaction energies (0.13 and 0.28 eV), whose searches probably found different products. The other 2 weren't compared.", "In a random 44 steps with a whole barrier, a harder search from another seed moved that by a mean 0.04 eV (3%), and lowered no highest saddle by over 0.05 eV, but in two it found only a barrier 0.3 or 0.5 eV (5 or 48%) higher. Of eight with a partial or stray path, it lowered one by 1.05 eV (75% of those barriers' mean). Of 11 with no barrier, it gave a saddle in one. ", "Energies are electronic ones, extrapolated to no smearing, with no zero-point, thermal or entropy terms and no spin–orbit coupling. They hold for this slab and coverage, and the slab's size wasn't varied for this case.", "A surface that earlier steps prepared may not be in its lowest form. ", "The earlier steps leave the group in a pit, where its neighbours' new atoms can press on it, and its leaving relieves that strain. "], "doubts": ["In this step both of the molecule's halves form new bonds. A step in which one atom is taken and the rest escapes as a radical wasn't searched, and may be easier."], "reacting_bonds": {"mechanism_searched": "The reacting Si atom gains Cl, and the Si atom from which it parts gains Cl.", "where_the_product's_search_began": "directly", "bonds_to_form": ["Si49–Cl85", "Si41–Cl86"], "bonds_to_break": ["Cl85–Cl86", "Si49–Si41"]}, "outcome": "No path for this step was found, so the barrier is unknown. The search ended thus: “The search with the potential found no path.” The product is the lowest that a separate search with the potential found, relaxed by DFT.", "values": [{"quantity": "barrier", "definition": "No path was found.", "eV": null}, {"quantity": "reaction energy", "definition": "The energy of the products apart less that of the reactants apart. It's negative where the step releases energy.", "eV": {"r²SCAN+rVV10": -3.16, "HSE06-D3(BJ)": -3.08, "rev-vdW-DF2": -2.97, "RPBE": -3.37}, "agreement": "The slab's 3 methods with dispersion agree on the sign, and span 0.19 eV, or 6% of r²SCAN+rVV10's value. RPBE, without dispersion, has the same sign as r²SCAN+rVV10.", "zero_point_term_to_add_eV": {"r²SCAN+rVV10": 0.02}}], "states": {"about": "All of these are r²SCAN+rVV10's, unless a key names another method. An atom's number is its place in the cell, and a bonded neighbour is any atom within about 1.3 times the sum of the covalent radii, which at a saddle can be a mere contact. A slab's gap and edges are those of the whole thin slab at its k-points, surface states and underside included, so they aren't the material's own. Those points omit Γ, so they can overstate even the slab's gap, and serve only to compare states. Where a molecule has no bound empty level, its LUMO is a state of its box. The dipole is the whole cell's, and is positive where its positive end is on top. Bader's charges are left out where their basins were doubtful, and on a slab with covalent bonds between like atoms, where their signs can mislead. Hirshfeld's are on another scale, and are usually several times smaller. ", "in_order": [{"state": "the surface before the step", "is": "a minimum", "lengths_Å": {"Si49–Si41": 2.33}, "bonded_neighbours_Å": {"Si41": "Si49 2.33, Si50 2.35, Si34 2.36, Si37 2.37", "Si49": "F81 1.57, F73 1.59, F83 1.60, Si41 2.33"}, "hirshfeld_charges_e": {"Si41": -0.01, "Si49": 0.46}, "gap_eV": {"r²SCAN+rVV10": 1.63, "HSE06-D3(BJ)": 2.08}, "band_edges_from_the_vacuum_eV": {"r²SCAN+rVV10": {"highest_filled": -6.88, "lowest_empty": -5.26}, "HSE06-D3(BJ)": {"highest_filled": -7.26, "lowest_empty": -5.17}}, "dipole_e_Å": -1.07}, {"state": "the arriving gas", "is": "a molecule of Cl₂", "lengths_Å": {"Cl85–Cl86": 1.99}, "bonded_neighbours_Å": {"Cl85": "Cl86 1.99", "Cl86": "Cl85 1.99"}, "hirshfeld_charges_e": {"Cl85": 0.0, "Cl86": 0.0}, "homo_lumo_gap_eV": {"r²SCAN+rVV10": 3.5, "HSE06-D3(BJ)": 4.8}}, {"state": "the surface after the step", "is": "a minimum", "lengths_Å": {"Si41–Cl86": 2.09}, "bonded_neighbours_Å": {"Si41": "Cl86 2.09, Si50 2.35, Si34 2.35, Si37 2.43", "Cl86": "Si41 2.09"}, "hirshfeld_charges_e": {"Si41": 0.1, "Cl86": -0.05}, "gap_eV": {"r²SCAN+rVV10": 1.56, "HSE06-D3(BJ)": 2.03}, "band_edges_from_the_vacuum_eV": {"r²SCAN+rVV10": {"highest_filled": -6.79, "lowest_empty": -5.22}, "HSE06-D3(BJ)": {"highest_filled": -7.16, "lowest_empty": -5.12}}, "dipole_e_Å": -1.01}, {"state": "the leaving gas", "is": "a molecule of SiClF₃", "lengths_Å": {"Si49–Cl85": 2.0}, "bonded_neighbours_Å": {"Si49": "F83 1.57, F73 1.57, F81 1.57, Cl85 2.00", "Cl85": "Si49 2.00"}, "hirshfeld_charges_e": {"Si49": 0.6, "Cl85": -0.06}, "homo_lumo_gap_eV": {"r²SCAN+rVV10": 8.68, "HSE06-D3(BJ)": 9.22}}]}, "structures": {"about": "Positions in Å of the reacting groups and the atoms that hold them, with the vacuum along +z. The minima and saddles are r²SCAN+rVV10's. The slab is periodic in its plane, so two bonded atoms may be printed a cell apart.", "the surface before the step": "Si34 2.75 8.23 12.43; Si37 5.33 5.40 12.37; Si41 4.17 6.91 13.77; Si49 2.85 6.69 15.69; Si50 6.05 7.74 14.92; F73 2.81 8.20 16.20; F81 3.37 5.80 16.86; F83 1.30 6.37 15.46", "the surface after the step": "Si34 2.75 8.24 12.40; Si37 5.28 5.42 12.44; Si41 4.16 7.04 13.85; Si50 6.10 7.78 14.95; Cl86 2.97 6.96 15.57"}, "run_times": ["search for the lowest product with the learned potential PET-MAD and D3(BJ), 3 runs (82 to 86 atoms): 148 to 257 s each on 16 vCPUs (AMD EPYC, Intel Xeon).", "relaxations with the learned potential PET-MAD and D3(BJ) (84 atoms): 227 s on 8 vCPUs (AMD EPYC).", "search for the step's paths with the learned potential PET-MAD and D3(BJ), 2 runs (86 atoms): 1,816 to 6,202 s each on 16 vCPUs (AMD EPYC).", "starts for a second search with the learned potential PET-MAD and D3(BJ), 2 runs (86 atoms): 241 to 526 s each on 8 vCPUs (AMD EPYC).", "searches for saddles and their ends with a learned potential, and not DFT, 2 runs (86 atoms): 15 to 214 s each on one shared H100.", "first guesses at the step's saddles with the learned potential PET-MAD and D3(BJ) (86 atoms): 300 s on 16 vCPUs (Intel Xeon).", "relaxations with a learned potential, and not DFT (81 atoms): 28 s on one shared H100.", "checks of the proposed structures with the learned potential PET-MAD and D3(BJ) (86 atoms): 38 s on 8 vCPUs (AMD EPYC).", "single points on a second search's paths with the learned potential PET-MAD and D3(BJ) (86 atoms): 57 s on 4 vCPUs (AMD EPYC).", "single points of a molecule or a capped cluster in HSE06-D3(BJ), ωB97M-V, r²SCAN+rVV10, in a triple-zeta basis, in PySCF (29 atoms): 697 s on 16 vCPUs (Intel Xeon).", "single points of a molecule or a capped cluster in HSE06-D3(BJ), ωB97M-V, r²SCAN+rVV10, in a triple-zeta basis, in PySCF (2 atoms): 11 s on 8 vCPUs (Intel Xeon).", "single points of a molecule or a capped cluster in HSE06-D3(BJ), ωB97M-V, r²SCAN+rVV10, in a triple-zeta basis, in PySCF, 3 runs (31 atoms): 351 to 468 s each on 32 vCPUs (AMD EPYC, Intel Xeon).", "search for open lines to the bond with the learned potential PET-MAD and D3(BJ) (86 atoms): 366 s on 16 vCPUs (Intel Xeon)."]}